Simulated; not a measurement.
{"conductor": "Ta (bcc)", "boundary": "Σ5 (210)[001] symmetric tilt boundary", "disorientation_deg": 36.9, "series": ["The resistance of grain boundaries in Ta (bcc): symmetric tilt about [001]", "The resistance of grain boundaries in Ta (bcc): symmetric tilt about [11-2]", "The resistance of grain boundaries in Ta (bcc): the misorientation of the (310) twin, on other planes through [001]", "The resistance of the Σ5 (210)[001] symmetric tilt boundary in cubic conductors"], "method": "Landauer transmission at zero bias between two semi-infinite perfect crystals, from plane-wave PAW DFT in our DFT code, in r²SCAN, PBEsol, LAK (the meta-GGA of Lebeda, Aschebrock and Kümmel) and PBEsol+SOC (with spin–orbit coupling), all on one structure. The junction's potential comes from a slab of 224 atoms, with about 15 Å or more of each crystal, k-points that span 38 Å or more, a Gaussian smearing of 0.1 eV and no search for lower electronic states. Each crystal's potential comes from a bulk run of its own. The plane waves fade out smoothly around 330 eV in r²SCAN, 300 eV in PBEsol, 570 eV in LAK and 300 eV in PBEsol+SOC. The conductance per area, G, is averaged over the electrons' energies at 300 K, with the atoms at rest, and is summed over 290 inequivalent k-points in r²SCAN, which the program refined. With G₁ and G₂ the perfect crystals' ballistic conductances, the specific resistance is 1/G − (1/G₁ + 1/G₂)/2, a formula that takes the arriving electrons' directions to be randomised. 1 fΩ m² is 10⁻¹⁵ Ω m². In r²SCAN, PBEsol, LAK and PBEsol+SOC we left out the program's second self-consistent run, at 300 K and on refined k-points.", "structure_found_by": "The clean boundary is flat, ordered and at 0 K. 24,190 trials on interatomic potentials, ranked by the learned potential PET-MAD, proposed its forms. r²SCAN relaxed the best in a periodic bicrystal, whose boundaries are about 14 Å apart, and this is the lowest that ended soundly, or the simplest that ties with it. It was then set between two perfect crystals at r²SCAN's lattice, which were held at the offset of that bicrystal's grains, and r²SCAN relaxed the 26 Å between them again, in a slab with about 7 Å or more of each.", "tests": "On 15 ordered grain boundaries in 11 conductors, 25 Å of each crystal in the slab changed the resistance by at most 0.5%. Relaxing a region about 10 Å thicker around each of those boundaries changed its resistance by at most 2%. As a second code, SIESTA with TBtrans repeated 200 of our smaller ordered boundaries in PBEsol, on the same structures and by the same formula. Of those, 95 had a guest, and 183 were drawn at random. It gave no result on 2 more. Our DFT code's whole resistance differed from SIESTA's by a median 1.3%, and by at most 20%.", "lab_check": "This method missed its lab check. As a share of what measured polycrystals show for each boundary crossed, which is itself uncertain by up to twofold, the median resistance of clean coincidence boundaries was about 90% in Al, 20% in Cu and 20% in Ni. Against less certain measurements it was about 50% in Au and 80% in Mo. Aluminium's coherent twin resisted 9 times as much as in its one measurement, in each of two programs. Earlier studies by this method missed too, as real boundaries in bulk metals resisted more than the calculated ones.", "doubts": ["Some of these results are doubtful; see the notes after them."], "results": {"r²SCAN": {"specific_resistance_fOhm_m2": 1.23, "conductance_per_fOhm_m2": 0.5532, "perfect_crystal's_ballistic_conductance_per_fOhm_m2": 1.74, "percent_of_channels_reflected": 68.2, "program's_estimate_of_the_k_sum's_error_in_the_conductance_percent": 0.5}, "PBEsol": {"specific_resistance_fOhm_m2": 1.15, "conductance_per_fOhm_m2": 0.5864, "perfect_crystal's_ballistic_conductance_per_fOhm_m2": 1.79, "percent_of_channels_reflected": 67.2, "program's_estimate_of_the_k_sum's_error_in_the_conductance_percent": 0.6}, "LAK": {"specific_resistance_fOhm_m2": 1.37, "conductance_per_fOhm_m2": 0.5075, "perfect_crystal's_ballistic_conductance_per_fOhm_m2": 1.66, "percent_of_channels_reflected": 69.4, "program's_estimate_of_the_k_sum's_error_in_the_conductance_percent": 0.6}, "PBEsol+SOC": {"specific_resistance_fOhm_m2": 1.16, "conductance_per_fOhm_m2": 0.5821, "perfect_crystal's_ballistic_conductance_per_fOhm_m2": 1.78, "percent_of_channels_reflected": 67.3, "program's_estimate_of_the_k_sum's_error_in_the_conductance_percent": 0.7}}, "range_across_methods_as_percent_of_their_mean": 18.1, "resistivity_that_one_such_boundary_across_a_line_every_10_nm_would_add_uOhm_cm": {"r²SCAN": 12.3, "PBEsol": 11.5, "LAK": 13.7, "PBEsol+SOC": 11.6}, "copper_calculated_likewise": {"boundary": "Σ5 (210)[001] symmetric tilt boundary", "specific_resistance_fOhm_m2": {"r²SCAN": 0.142, "PBEsol": 0.14, "LAK": 0.146}, "this_boundary's_over_that": {"r²SCAN": 8.7, "PBEsol": 8.2, "LAK": 9.4}}, "the_boundary": {"about": "In r²SCAN, for the clean boundary in the periodic bicrystal. A bond joins atoms within 3.99 Å. An atom is disturbed if its neighbours lie, as a root mean square, over a tenth of the shortest bond from their places in either grain. The grains are distorted even in their middles, so the bicrystal's two boundaries interact. ", "lattice_constants_A": [3.305, 3.305, 3.305], "energy_J_m2": 1.432, "excess_volume_A3_per_A2": 0.26, "repeat's_area_A2": 73.3, "the_boundary's_plane_is": "no mirror or glide plane", "disturbed_atoms_per_nm2": 46.4, "net_bonds_missing_per_nm2": 13.6, "shortest_distances_A": {"bicrystal": {"Ta–Ta": 2.63}, "bulk": {"Ta–Ta": 2.86}}}, "its_electrons": {"method": "r²SCAN", "percent_reflected_at_0.15_eV_below_the_Fermi_level_at_it_and_0.15_eV_above": [69, 68, 69], "least_and_most_Bader_charge_e": {"between_the_crystals": {"Ta": [-0.19, 0.45]}, "in_the_lower_crystal": {"Ta": 0.0}}}, "structure": {"repeat_in_the_plane_A": [[9.9145, 0.0, 0.0], [0.0, 7.3898, 0.0]], "lower_crystal": {"fills_the_heights_below_A": 1.117, "vectors_A": [[3.3048, 0.0, 0.0], [0.0, 7.3898, 0.0], [-1.6524, 2.2169, 0.739]], "atoms_A": [["Ta", 8.706, 6.281, 6.659]]}, "atoms_between_A": [["Ta", 0.443, 5.545, 1.487], ["Ta", 3.749, 5.548, 1.483], ["Ta", 7.052, 5.547, 1.483], ["Ta", 8.706, 0.369, 2.224], ["Ta", 2.095, 0.37, 2.222], ["Ta", 5.402, 0.374, 2.232], ["Ta", 7.061, 2.586, 2.966], ["Ta", 0.442, 2.591, 2.974], ["Ta", 3.742, 2.591, 2.961], ["Ta", 5.404, 4.807, 3.704], ["Ta", 8.704, 4.807, 3.72], ["Ta", 2.095, 4.816, 3.711], ["Ta", 3.747, 7.023, 4.44], ["Ta", 7.062, 7.018, 4.455], ["Ta", 0.44, 7.023, 4.438], ["Ta", 2.093, 1.855, 5.183], ["Ta", 5.406, 1.846, 5.168], ["Ta", 8.711, 1.851, 5.195], ["Ta", 0.442, 4.068, 5.954], ["Ta", 3.744, 4.077, 5.899], ["Ta", 7.067, 4.079, 5.93], ["Ta", 8.691, 6.272, 6.686], ["Ta", 2.101, 6.286, 6.665], ["Ta", 5.4, 6.282, 6.675], ["Ta", 3.762, 1.132, 7.387], ["Ta", 0.441, 1.119, 7.4], ["Ta", 7.064, 1.103, 7.405], ["Ta", 5.428, 3.346, 8.05], ["Ta", 2.076, 3.366, 8.152], ["Ta", 8.732, 3.314, 8.209], ["Ta", 3.811, 5.58, 8.907], ["Ta", 0.405, 5.53, 8.87], ["Ta", 6.984, 5.523, 8.99], ["Ta", 2.083, 0.382, 9.506], ["Ta", 8.672, 0.392, 9.562], ["Ta", 5.387, 0.435, 9.615], ["Ta", 3.848, 2.72, 10.209], ["Ta", 7.035, 2.626, 10.31], ["Ta", 0.589, 2.536, 10.601], ["Ta", 2.133, 4.984, 11.043], ["Ta", 8.656, 4.711, 11.169], ["Ta", 0.368, 6.922, 11.628], ["Ta", 7.055, 6.986, 11.7], ["Ta", 5.078, 4.931, 11.812], ["Ta", 3.584, 0.144, 11.857], ["Ta", 5.617, 2.128, 12.605], ["Ta", 8.461, 1.8, 12.679], ["Ta", 2.968, 3.101, 12.744], ["Ta", 0.269, 4.041, 13.316], ["Ta", 1.191, 1.179, 13.505], ["Ta", 5.761, 6.694, 14.034], ["Ta", 7.436, 4.33, 14.057], ["Ta", 2.479, 5.831, 14.057], ["Ta", 9.111, 6.694, 14.08], ["Ta", 3.767, 1.179, 14.61], ["Ta", 4.688, 4.041, 14.799], ["Ta", 1.989, 3.101, 15.371], ["Ta", 6.411, 1.8, 15.435], ["Ta", 9.255, 2.128, 15.51], ["Ta", 1.373, 0.144, 16.257], ["Ta", 9.794, 4.931, 16.302], ["Ta", 7.817, 6.986, 16.414], ["Ta", 4.589, 6.922, 16.486], ["Ta", 6.215, 4.711, 16.945], ["Ta", 2.824, 4.984, 17.072], ["Ta", 4.369, 2.536, 17.513], ["Ta", 7.837, 2.626, 17.804], ["Ta", 1.109, 2.72, 17.905], ["Ta", 9.485, 0.435, 18.499], ["Ta", 6.2, 0.392, 18.553], ["Ta", 2.875, 0.382, 18.609], ["Ta", 7.888, 5.523, 19.125], ["Ta", 4.552, 5.53, 19.244], ["Ta", 1.147, 5.58, 19.207], ["Ta", 6.14, 3.314, 19.905], ["Ta", 2.881, 3.366, 19.962], ["Ta", 9.444, 3.346, 20.065], ["Ta", 7.808, 1.103, 20.709], ["Ta", 4.516, 1.119, 20.714], ["Ta", 1.195, 1.132, 20.727], ["Ta", 2.856, 6.286, 21.45], ["Ta", 9.471, 6.282, 21.439], ["Ta", 6.181, 6.272, 21.429], ["Ta", 4.515, 4.068, 22.161], ["Ta", 1.213, 4.077, 22.216], ["Ta", 7.805, 4.079, 22.184], ["Ta", 6.161, 1.851, 22.919], ["Ta", 2.865, 1.855, 22.931], ["Ta", 9.466, 1.846, 22.946], ["Ta", 7.809, 7.018, 23.659], ["Ta", 4.517, 7.023, 23.677], ["Ta", 1.21, 7.023, 23.674], ["Ta", 9.467, 4.807, 24.41], ["Ta", 6.168, 4.807, 24.394], ["Ta", 2.863, 4.816, 24.403], ["Ta", 1.215, 2.591, 25.154], ["Ta", 7.811, 2.586, 25.149], ["Ta", 4.515, 2.591, 25.141], ["Ta", 2.862, 0.37, 25.893], ["Ta", 9.469, 0.374, 25.882], ["Ta", 6.166, 0.369, 25.891], ["Ta", 4.514, 5.545, 26.627], ["Ta", 1.208, 5.548, 26.632], ["Ta", 7.819, 5.547, 26.631]], "upper_crystal": {"fills_the_heights_above_A": 26.998, "vectors_A": [[-3.3048, 0.0, 0.0], [0.0, -7.3898, 0.0], [1.6524, -2.2169, 0.739]], "atoms_A": [["Ta", 1.209, 1.108, 20.716]]}}, "notes_on_the_results": {"doubts": ["Its disturbed atoms lie in separate layers, or spread over more than 9 Å, so it may include a fault beside the named boundary, and its values are those of the whole.", "The bicrystal in which it was searched was distorted even in its grains' middles, so thicker grains may have another form."]}, "run_times": ["r²SCAN relaxation between two leads, in our DFT code (158 atoms): 259 s on 32 vCPUs (AMD EPYC).", "r²SCAN transmission in our DFT code (224 atoms): 434 s on one H100.", "PBEsol transmission in our DFT code (224 atoms): 377 s on one H100.", "LAK transmission in our DFT code (224 atoms): 491 s on one H100.", "PBEsol+SOC transmission in our DFT code (224 atoms): 2,309 s on one H100."]}